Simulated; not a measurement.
{"formula": "Na2TiSi4O11", "space_group": "I4/m", "property": "lattice thermal conductivity", "of": {"temperature_K": 300}, "method": {"name": "harmonic phonons by finite displacements in r²SCAN", "program": "Our DFT code for the forces and phonopy 4.13 for the interpolation, with our own scripts for the force constants and sums", "known_error": "In our tests of r²SCAN, 11 of 136 crystals with a measured structure had an imaginary mode, and in 7 crystals whose lowest mode was at 20i to 73i cm⁻¹, VASP's lay within 9 cm⁻¹ of it."}, "notes": ["Wavevectors q are in the reciprocal axes of the conventional cell. After ≡ comes the shortest equivalent one.", "The remaining notes are on the crystal's structure and ground state.", "In a wide-gap oxide of Ti, V, Nb, Ta, Mo or W, the gap in r²SCAN is typically 0 to 15% below the measured edge of absorption, by our tests."], "structure": {"cell": {"a": 10.745, "c": 7.806}, "sites": [["Na", "8h", 0.1286, 0.1835, 0], ["Ti", "4e", 0, 0, 0.2564], ["Si", "16i", 0.012, 0.6914, 0.3078], ["O", "2a", 0, 0, 0], ["O", "2b", 0, 0, 0.5], ["O", "8h", 0.1968, 0.5444, 0], ["O", "16i", 0.0511, 0.8225, 0.2315], ["O", "16i", 0.0973, 0.3683, 0.1876]], "relaxed_in": "r²SCAN", "starting_structure": "a measured one from the Crystallography Open Database"}, "values": {"conductivity_W_per_m_K": null}, "ground_state": {"method": "r²SCAN", "program": "our DFT code", "energy_above_hull_meV_per_atom": 11, "magnetic_order": "none"}, "notes_on_the_results": {"notes": ["No conductivity was calculated, since the Boltzmann equation needs every phonon to be real.", "There are imaginary modes at 3 of the 4 wavevectors that were calculated. The lowest calculated mode is 390i cm⁻¹ at the zone-boundary point q = (0, 0, 1) ≡ (1, 0, 0). It has 55% of its kinetic energy on Ti and 45% on O, and moves the atoms mostly along c. O moves furthest. So the crystal would distort at 0 K."]}, "run_times": {"this_property": ["Our DFT code, r²SCAN single point (36 atoms, 32 k-points): 21 s on 4 vCPUs (AMD EPYC).", "Our DFT code, r²SCAN single point, 134 runs: from 7 s (36 atoms, 32 k-points) to 49 s (72 atoms, 16 k-points) on 16 vCPUs, summing to 49 min.", "Our DFT code, r²SCAN DFPT permittivity and Born charges with their ground state (36 atoms, 3×3×3 k-mesh, further k-points of its own for the field's response): 25 s on 16 vCPUs (AMD EPYC).", "phonopy, phonon spectrum and thermal properties from given force constants (36 atoms): 18 s on 4 vCPUs (AMD EPYC).", "phonopy, phonon density of states from given force constants (36 atoms): 9 s on 4 vCPUs (AMD EPYC).", "Together these used 13 vCPU-hours."]}}